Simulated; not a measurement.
{"formula": "La2RhZn3Ga4", "space_group": "P-4m2", "property": "Bader charges", "method": {"name": "r²SCAN, with Bader's analysis of the density", "program": "our DFT code", "known_error": "In our tests on over 100 crystals, our DFT code's and VASP's mean charges of an element differed by 0.01 e in the median, and by about 0.3 e at most, in perchlorates, where our DFT code's match a calculation with all the electrons."}, "notes": ["Sites are numbered by element in the order of the structure's list, and are given only where an element's atoms differ by 0.05 e or more.", "A Bader charge is not an oxidation state: in a salt it's usually smaller, and in an alloy it also counts how the atoms share the space.", "Our own script averages the atoms' charges, and gives any maximum of the density on a bond between two like atoms of a non-metal or metalloid to those atoms.", "Electrons between the atoms, as in an electride, count as an atom's unless the density has a maximum there."], "values": {"mean_charges_e": {"La": 1.5, "Rh": -0.97, "Zn": -0.3, "Ga": -0.28}, "charges_of_unlike_sites_e": {"Zn1": -0.11, "Zn2": -0.39, "Ga1": -0.33, "Ga2": -0.33, "Ga3": -0.24}, "mean_basin_volumes_Å3": {"La": 22.6, "Rh": 21.7, "Zn": 17.2, "Ga": 18.7}}, "structure": {"cell": {"a": 4.308, "c": 10.416}, "sites": [["La", "2g", 0, 0.5, 0.2458], ["Rh", "1a", 0, 0, 0], ["Zn", "1b", 0.5, 0.5, 0], ["Zn", "2g", 0, 0.5, 0.6347], ["Ga", "1c", 0.5, 0.5, 0.5], ["Ga", "1d", 0, 0, 0.5], ["Ga", "2g", 0, 0.5, 0.8755]], "relaxed_in": "r²SCAN", "starting_structure": "a calculated one from the Alexandria database"}, "ground_state": {"method": "r²SCAN", "program": "our DFT code", "energy_above_hull_meV_per_atom": 61, "magnetic_order": "none"}, "run_times": {"this_property": ["Our DFT code, r²SCAN single point with Bader charges (10 atoms, 432 k-points): 37 s on 4 vCPUs (AMD EPYC)."]}}